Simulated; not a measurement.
{"formula": "Ca(HSeO3)2·H2O", "space_group": "P-1", "property": "Seebeck coefficient against doping and temperature", "of": {"carriers": "holes"}, "method": {"name": "Boltzmann equation at a constant relaxation time, on r²SCAN's bands with spin–orbit coupling", "program": "The DFT code and BoltzTraP2 26.3.1", "known_error": "In our only tests with gaps over 1 eV in r²SCAN, on three oxides and TiCoSb, whose gaps reach 2.2 eV, it fell short of all 14 measured coefficients, typically by a third."}, "notes": ["BoltzTraP2 interpolated the bands from 182 k-points that symmetry leaves distinct, and misses further points near the edges by about 1 meV.", "Each mass is that of one parabolic band with as many holes and the same conductivity or Seebeck coefficient.", "The values without an axis are for grains of all orientations side by side. In so low a symmetry the axes are the conductivity's principal ones, which are found anew at each doping and temperature.", "While one sign of carrier conducts, the coefficient depends on how the relaxation time changes with energy, and not on its length. The second set of values has scattering in proportion to the density of states, which in doped crystals missed measurements by more, nearly always falling short, and sometimes had the wrong sign.", "The highest power factor is sought among the dopings of 10¹⁷ to 10²¹ per cm³ that give the coefficient the carriers' own sign, and leave the Fermi level within 0.5 eV of the gap.", "Doping only moves the Fermi level in the static crystal's bands, which is crude at 10²¹ per cm³. Phonon drag and polarons are left out, and whether the crystal can be so doped or so heated isn't calculated.", "The remaining notes are on the crystal's structure and ground state.", "The gap in r²SCAN is typically 20 to 30% too narrow, by our tests."], "caution": "Some of these results are doubtful; see the notes after them.", "values": {"net_doping_per_cm3": [1e+18, 1e+19, 1e+20, 1e+21], "seebeck_coefficient_microvolt_per_K": {"300 K": [734, 536, 337, 135], "600 K": [761, 562, 363, 157], "900 K": [784, 586, 387, 185]}, "seebeck_coefficient_with_scattering_by_density_of_states_microvolt_per_K": {"300 K": [710, 511, 314, 121], "600 K": [763, 565, 366, 168], "900 K": [797, 599, 400, 203]}, "seebeck_coefficient_by_axis_microvolt_per_K": {"best conducting": {"300 K": [738, 540, 341, 139], "600 K": [759, 560, 361, 153], "900 K": [772, 574, 375, 170]}, "second": {"300 K": [733, 534, 335, 128], "600 K": [768, 570, 371, 168], "900 K": [810, 612, 414, 218]}, "third": {"300 K": [710, 512, 314, 116], "600 K": [753, 554, 356, 154], "900 K": [788, 590, 391, 194]}}, "conductivity_over_relaxation_time_1e18_per_ohm_m_s": {"300 K": [0.0034, 0.034, 0.34, 3.0], "600 K": [0.0023, 0.023, 0.23, 2.0], "900 K": [0.0017, 0.017, 0.17, 1.5]}, "conductivity_over_relaxation_time_by_axis_1e18_per_ohm_m_s": {"best conducting": {"300 K": [0.0067, 0.067, 0.66, 6.1], "600 K": [0.0046, 0.046, 0.45, 4.0], "900 K": [0.0033, 0.033, 0.33, 2.9]}, "second": {"300 K": [0.0027, 0.027, 0.26, 2.4], "600 K": [0.0018, 0.018, 0.18, 1.6], "900 K": [0.0014, 0.014, 0.14, 1.3]}, "third": {"300 K": [0.00087, 0.0087, 0.084, 0.66], "600 K": [0.00051, 0.0051, 0.05, 0.43], "900 K": [0.00038, 0.0038, 0.037, 0.33]}}, "fermi_level_below_the_valence_band_top_eV": {"300 K": [-0.17, -0.11, -0.05, 0.02], "600 K": [-0.39, -0.27, -0.15, -0.01], "900 K": [-0.61, -0.43, -0.25, -0.06]}, "conductivity_mass_in_electron_masses": {"300 K": [8.3, 8.3, 8.4, 9.3], "600 K": [12, 12, 12, 14], "900 K": [16, 16, 17, 19]}, "seebeck_mass_in_electron_masses": {"300 K": [6.5, 6.5, 6.4, 5.3], "600 K": [4.0, 4.0, 3.9, 3.3], "900 K": [3.2, 3.2, 3.1, 2.8]}, "highest_power_factor_over_relaxation_time_1e10_W_per_m_K2_s": {"300 K": 6.3, "600 K": 5.3, "900 K": 5.2}, "doping_at_that_power_factor_per_cm3": {"300 K": 5e+20, "600 K": 6e+20, "900 K": 9e+20}, "seebeck_coefficient_at_that_power_factor_microvolt_per_K": {"300 K": 190, "600 K": 200, "900 K": 199}, "gap_of_these_bands_eV": 4.8}, "structure": {"cell": {"a": 6.736, "b": 6.946, "c": 7.387, "alpha": 71.78, "beta": 89.44, "gamma": 88.43}, "sites": [["Ca", "2i", 0.1213, 0.2724, 0.4255], ["H", "2i", 0.0139, 0.0438, 0.1546], ["H", "2i", 0.2937, 0.7116, 0.0133], ["H", "2i", 0.3266, 0.9308, 0.8831], ["H", "2i", 0.4658, 0.7404, 0.763], ["Se", "2i", 0.1364, 0.3204, 0.9001], ["Se", "2i", 0.3438, 0.7529, 0.4617], ["O", "2i", 0.0938, 0.579, 0.1493], ["O", "2i", 0.1076, 0.1573, 0.1414], ["O", "2i", 0.1442, 0.1429, 0.7859], ["O", "2i", 0.1904, 0.9155, 0.5214], ["O", "2i", 0.2079, 0.5442, 0.543], ["O", "2i", 0.3953, 0.7989, 0.9346], ["O", "2i", 0.4731, 0.2894, 0.3549]], "relaxed_in": "r²SCAN", "starting_structure": "a calculated one from the Materials Project"}, "ground_state": {"method": "r²SCAN", "program": "dft", "energy_above_hull_meV_per_atom": 0, "magnetic_order": "none"}, "notes_on_the_results": {"notes": ["The holes are so heavy that they may hop rather than move in bands, which the calculation assumes.", "The bands have a gap of 4.80 eV, against a gap of 4.80 eV without spin–orbit coupling.", "Within 0.3 eV of their top, the valence bands have maxima at the zone-boundary point k = (0, 0.5, 0.5) (one valley), at a point near k = (−0.22, 0.05, 0.47) (2 valleys, 0.20 eV lower) and at the zone-boundary point k = (0, 0.5, 0) (one valley, 0.29 eV lower). Here k is in the reciprocal axes of the conventional cell. Valleys with a barrier of under 15 meV between them count as one."]}, "run_times": {"this_property": ["r²SCAN+SOC single point with band energies, 2 runs (28 atoms, 36 k-points): 69 s (bands at 61 k-points) and 2.8 min (bands at 161 k-points) on 16 vCPUs.", "BoltzTraP2, band interpolation and Boltzmann transport (28 atoms, 16 bands, 182 irreducible k-points): 5 s on 4 vCPUs (AMD EPYC).", "BoltzTraP2, band interpolation and search for valleys (28 atoms, 16 bands, 182 irreducible k-points): 2 s on 4 vCPUs (AMD EPYC).", "Together these used 64 vCPU-minutes."]}}